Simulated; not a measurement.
{"formula": "Ge(TeO3)2", "space_group": "P2_1/c", "property": "surface energy and band edges", "of": {"face": "(0 1 0)", "termination": "O, with O at 1.46 Å, TeO at 1.86 Å and Ge at 2.94 Å beneath it as cut"}, "method": {"name": "r²SCAN on a slab, with HSE06 for the band edges that are marked so", "program": "dft", "known_error": "In our tests on ten faces, ionisation energies were on average 0.4 eV off in HSE06 and 0.8 in r²SCAN, and up to 1.1 and 1.7 too low (MgO), and seven faces' affinities 0.3 and 0.4 eV off on average, and up to 0.9 and 1.2; the surface energy is untested."}, "notes": ["The band edges are the crystal's own, and leave out the face's states in the gap.", "The cut isn't flat, but goes round some atoms.", "The cut breaks 5.2 Ge–O (1.88 Å) bonds per nm², for the two new faces together.", "The slab is bare and stoichiometric. A learned potential (PET-OMat) chose its cut and starting positions, from which r²SCAN relaxed it, with its middle held. A reconstruction may have been missed.", "The values leave out spin–orbit coupling.", "The remaining notes are on the crystal's structure and ground state.", "The gap in r²SCAN is typically 20 to 30% too narrow, by our tests."], "caution": "Some of these results are doubtful; see the notes after them.", "structure": {"cell": {"a": 5.248, "b": 7.131, "c": 8.951, "beta": 124.49}, "sites": [["Ge", "2a", 0, 0, 0], ["Te", "4e", 0.3001, 0.1566, 0.7804], ["O", "4e", 0.1867, 0.0877, 0.2384], ["O", "4e", 0.274, 0.7076, 0.588], ["O", "4e", 0.2884, 0.1475, 0.9888]], "relaxed_in": "r²SCAN", "starting_structure": "a measured one from the Crystallography Open Database", "slab": {"atoms": 54, "thickness_A": 21.4, "surface_cell": {"a": 5.25, "b": 7.38, "gamma": 91.4}}}, "values": {"surface_energy_J_per_m2": 0.78, "ionisation_energy_eV": 8.35, "electron_affinity_eV": 3.87, "ionisation_energy_hse06_eV": 9.02, "electron_affinity_hse06_eV": 3.64, "gap_at_face_eV": 3.97, "filled_surface_states_above_valence_top_eV": 0.51, "tensile_surface_stress_averaged_over_directions_N_per_m": 0.1, "outer_atoms_move_out_from_slab_middle_A": {"O": 0.39}}, "ground_state": {"method": "r²SCAN", "program": "dft", "energy_above_hull_meV_per_atom": 0, "magnetic_order": "none"}, "notes_on_the_results": {"notes": ["Relaxing moves O atoms by up to 3.0 Å, so the values are of a face that has rearranged, and may no longer end as it was cut."]}, "run_times": {"this_property": ["The learned potential PET-OMat, first guess at the structure, which DFT may not use (18 atoms): 13 s on 4 vCPUs (AMD EPYC).", "The learned potential PET-OMat, screening and relaxations of candidate slabs, 3 runs (at most 128 atoms): from 2.3 min (1 face) to 12 min (13 faces) on 16 vCPUs (AMD EPYC), summing to 17 min.", "r²SCAN relaxation in a fixed cell, 8 runs (cell with vacuum): from 80 s (36 atoms, 12 k-points, 7 steps) to 36 min (108 atoms, 8 k-points, 10 steps) on 16 vCPUs, summing to 70 min.", "r²SCAN single point, 11 runs: from 10 s (36 atoms, 32 k-points) to 98 s (108 atoms, 8 k-points, cell with vacuum) on 16 vCPUs, summing to 8.7 min.", "r²SCAN single point, 5 runs: from 12 s (18 atoms, 40 k-points) to 33 s (36 atoms, 6 k-points, cell with vacuum) on 4 vCPUs, summing to 97 s.", "r²SCAN single point with band energies, 4 runs (cell with vacuum): from 3.1 min (72 atoms, 8 k-points, bands at 22 k-points) to 16 min (108 atoms, 8 k-points, bands at 22 k-points) on 16 vCPUs, summing to 27 min.", "r²SCAN single point with band energies, 2 runs (18 atoms, bands at 1 k-point): 7 s (24 k-points) and 8 s (36 k-points) on 4 vCPUs (AMD EPYC).", "HSE06 single point with band energies (18 atoms, 24 k-points, bands at 4 k-points): 51 s on 16 vCPUs (AMD EPYC).", "HSE06 single point, 4 runs (cell with vacuum): from 3.6 min (36 atoms, 6 k-points) to 60 min (54 atoms, 6 k-points) on 16 vCPUs (AMD EPYC), summing to 1.8 h.", "Together these used 61 vCPU-hours.", "These runs were for 4 cuts of its faces together."]}}